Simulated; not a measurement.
{"formula": "PbWO4", "space_group": "I4_1/a", "property": "the gap, split-off energies, and Rashba and valley splittings of an insulator", "method": {"name": "a study of the band edges with spin–orbit coupling, starting from the crystal as relaxed in r²SCAN", "program": "dft", "settings": {"functional": "r2SCAN"}, "run_in": "r²SCAN with spin–orbit coupling", "as_run": ["The DFT code calculated the crystal again in r²SCAN with spin–orbit coupling, self-consistently and with no atom moved."], "in_general": "The DFT code finds the band edges self-consistently with spin–orbit coupling, on the ground state's structure. A Rashba or other linear coefficient is half the slope at which the spins' branches part, from where time reversal joins them. In r²SCAN, split-off energies lie typically 5% under the measurements in Carrier and Wei (arXiv:cond-mat/0403409). One giant Rashba splitting matches Sakano's photoemission (arXiv:1205.3005). The gaps are too narrow. The DFT code gives the levels and spins. Our own scripts take their differences and slopes, and take the crystal field out of a split-off energy by Hopfield's model."}, "notes": ["The DFT code calculated the crystal again in r²SCAN with spin–orbit coupling, self-consistently and with no atom moved.", "The crystal has an inversion, which with time reversal keeps every level twofold, so no band's spins are split."], "values": {"band_gap_with_spin–orbit_coupling_in_r²SCAN_in_eV": 3.42, "split-off_energy_of_the_valence_edge_in_r²SCAN_in_eV": null, "spin_splitting_at_the_valence_edge_in_r²SCAN_in_meV": 0, "linear_coefficient_of_the_valence_edge's_spin_splitting_in_r²SCAN_in_eV_Å": 0, "share_of_Rashba's_pattern_in_the_valence_edge's_spins_in_r²SCAN_in_%": 0, "share_of_the_valence_edge's_spins_on_one_axis_in_r²SCAN_in_%": null, "overall_share_of_the_valence_edge's_spins_on_one_axis_in_r²SCAN_in_%": null, "split-off_energy_of_the_conduction_edge_in_r²SCAN_in_eV": null, "spin_splitting_at_the_conduction_edge_in_r²SCAN_in_meV": 0, "linear_coefficient_of_the_conduction_edge's_spin_splitting_in_r²SCAN_in_eV_Å": 0, "share_of_Rashba's_pattern_in_the_conduction_edge's_spins_in_r²SCAN_in_%": 0, "share_of_the_conduction_edge's_spins_on_one_axis_in_r²SCAN_in_%": null, "overall_share_of_the_conduction_edge's_spins_on_one_axis_in_r²SCAN_in_%": null, "valley_splitting_of_the_valence_edge_in_r²SCAN_in_meV": 0}, "structure": {"origin_choice": 2, "cell": {"a": 5.482, "c": 12.029}, "sites": [["Pb", "4a", 0, 0.25, 0.125], ["W", "4b", 0, 0.25, 0.625], ["O", "16f", 0.1412, 0.0182, 0.7073]], "relaxed_in": "r²SCAN", "starting_structure": "a measured one from the Crystallography Open Database"}, "notes_on_the_results": {"notes": ["Band gap with the coupling: 3.42 eV, indirect, from a point near k = (0.35, 0.4, 0.01) to a point near k = (0.47, 0.01, 0.01), against 3.67 eV without it. Here k is in the reciprocal axes of the conventional cell.", "Without the coupling, neither edge is a threefold level that lies clear of the other bands, so no split-off energy is given."]}, "run_times": {"this_calculation": ["r²SCAN+SOC single point with band energies (12 atoms, 75 k-points, with a search for the band edges over many further k-points): 81 s on 16 vCPUs (AMD EPYC)."]}}